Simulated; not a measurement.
{"formula": "Cr2C", "space_group": "Pnnm", "property": "magnetic moments under pressure", "method": {"name": "r²SCAN, from cells of slightly less and more volume with the shape and atoms relaxed, at 0 K", "program": "dft", "known_error": "In our tests of r²SCAN on three strongly magnetic metals, the net moment's fall with pressure was within 12% of the measured one in two of them, but three times too small in YFe₂, and in 29 crystals whose d ln m/d ln V was 1 or more, another meta-GGA found no magnetic order in half, and typically differed by a factor of two in the rest."}, "notes": ["r²SCAN can give V, Cr or Mn moments that are too large, or that the real metal lacks, and may then make it far too soft. In one test, on ten metals in which a third or more of the atoms were of those elements and had at least 1 μB, three bulk moduli were 24 to 43% below the measured ones, and the rest within 18%.", "The remaining notes are on the crystal's structure and ground state.", "r²SCAN puts the magnetic metals Cr, Fe and Co too low in energy beside many of their compounds, so one that has been made can seem unstable, most of all where that element is among its competing phases.", "r²SCAN can give a metal moments that are too large, or that the real one lacks, and can choose the wrong order."], "values": {"log_moment_slope_with_log_volume": 2.48, "hydrostatic_bulk_modulus_GPa": 124}, "structure": {"cell": {"a": 4.53, "b": 4.77, "c": 2.941}, "sites": [["Cr", "4g", 0.2453, 0.3545, 0], ["C", "2a", 0, 0, 0]], "relaxed_in": "r²SCAN", "starting_structure": "a calculated one from the Alexandria database"}, "ground_state": {"method": "r²SCAN", "program": "dft", "energy_above_hull_meV_per_atom": 13, "magnetic_order": "antiferromagnetic"}, "notes_on_the_results": {"notes": ["With 2% less and more volume (steps of 0.02 in ln V), and the shape and atoms relaxed, in the same magnetic order, the pressure changes by +2.47 and −2.48 GPa, which is a bulk modulus of 124 GPa. Each 1% of volume changes a by 0.43%, b by 0.19% and c by 0.38%.", "The integral of the spin density's size, which is 1.60 μB per atom, changes by −5.30% when squeezed and by +4.62% when stretched, so d ln m/d ln V is 2.48.", "The remaining notes are on the crystal's structure and ground state.", "Another structure of this formula, one built by analogy with a form of V₂C, in space group Pbcn, lies 8 meV per atom below the crystal."]}, "run_times": {"this_property": ["r²SCAN relaxation in a fixed cell, 8 runs (6 atoms, 1,344 k-points, spin-polarised): from 14 s (1 step) to 31 s (4 steps) on 16 vCPUs (AMD EPYC), summing to 2.9 min."]}}